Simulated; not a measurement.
{"formula": "Ca2CoIrN2", "space_group": "Pmmm", "property": "band gap", "method": {"name": "HSE06, without phonons or spin–orbit coupling", "program": "dft", "known_error": "In our tests HSE06 left no gap in two magnets that are measured to have one of about 1 eV or more."}, "notes": ["The calculation keeps the crystal's symmetry, so it could miss a gap that needs orbitals or charges to order, or atoms to pair.", "The remaining notes are on the crystal's structure and ground state.", "r²SCAN can give a metal moments that are too large, or that the real one lacks, and can choose the wrong order."], "caution": "The crystal's structure or ground state is in some doubt; see the notes after the results.", "structure": {"cell": {"a": 3.564, "b": 3.71, "c": 7.14}, "sites": [["Ca", "2q", 0, 0, 0.2455], ["Co", "1f", 0.5, 0.5, 0], ["Ir", "1h", 0.5, 0.5, 0.5], ["N", "1d", 0.5, 0, 0.5], ["N", "1e", 0, 0.5, 0]], "relaxed_in": "r²SCAN", "starting_structure": "a calculated one from the Open Quantum Materials Database"}, "values": {"band_gap_eV": 0.0}, "ground_state": {"method": "r²SCAN", "program": "dft", "energy_above_hull_meV_per_atom": 1, "band_gap_eV": 0.0, "band_gap_with_spin_orbit_eV": 0.0, "magnetic_order": "antiferromagnetic"}, "notes_on_the_results": {"notes": ["The remaining notes are on the crystal's structure and ground state.", "Without a U, r²SCAN may turn an insulating nitride with moments into a metal: in our tests HSE06 opened a gap of over 0.3 eV in 12 of 40 such metals.", "Spin–orbit coupling takes the ground state's density of states at the Fermi level from 0.21 to 0.16 per eV per atom."]}, "run_times": {"this_property": ["HSE06 single point with band energies, 2 runs (12 atoms, 96 k-points, bands at 10 k-points, spin-polarised): 7.4 to 10 min each on 16 vCPUs (AMD EPYC).", "PBEsol+U single point, 2 runs (12 atoms, 12 k-points, spin-polarised): 12 s each on 4 vCPUs (AMD EPYC).", "PBEsol+U search for the lowest filling of the orbitals (12 atoms, 12 k-points, spin-polarised, light settings): 30 s on 4 vCPUs (AMD EPYC).", "Together these used 4.7 vCPU-hours."]}}